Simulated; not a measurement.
{"formula": "Cu2InAlS4", "space_group": "I-4", "property": "point defect", "of": {"defect": "Cu vacancy", "site": ["Cu", "2c", 0, 0.5, 0.25]}, "method": {"name": "DD-RSH-CAM supercell at one k-point, with the atoms held where r²SCAN left them after a search in PBEsol, and corrected for its size", "program": "VASP 6.6.1, with our DFT code for the band gap and the permittivities, and pydefect 0.10.1 for the correction"}, "notes": ["A shallow level's depth isn't the hybrid's own, since the model takes its mass and permittivity from the study in r²SCAN.", "The remaining notes are on the crystal's structure and ground state.", "r²SCAN puts Cu's and Ag's filled d levels too high, so such a compound's gap is typically 0.6 to 1.1 eV too narrow, and can close."], "caution": "Some of these results are doubtful; see the notes after them.", "values": {"host_band_gap_eV": 2.72, "stable_charges": [0, -1], "transition_levels": [{"charges": "0/-1", "above_valence_band_eV": 0.14, "below_conduction_band_eV": 2.58, "kind": "shallow acceptor"}]}, "structure": {"cell": {"a": 5.406, "c": 10.805}, "sites": [["Cu", "2a", 0, 0, 0], ["Cu", "2c", 0, 0.5, 0.25], ["In", "2b", 0, 0, 0.5], ["Al", "2d", 0, 0.5, 0.75], ["S", "8g", 0.2319, 0.2399, 0.8674]], "relaxed_in": "r²SCAN", "starting_structure": "a calculated one from the Materials Project"}, "ground_state": {"method": "r²SCAN", "program": "our DFT code", "energy_above_hull_meV_per_atom": 5, "magnetic_order": "none"}, "notes_on_the_results": {"notes": ["Charges from +1 to −1 were calculated, in a supercell of 48 atoms whose images lie 10.1 Å apart. There, at one mean-value k-point, away from Γ, VASP relaxed seven defect structures with PBEsol, and then, with r²SCAN, the best at each charge that the defect held. A relaxation stops, often at its first step in the second functional, once it is predicted to gain under 4 meV more in the first or 8 meV in the second, and that gain is counted. One that runs out of steps may have up to 50 meV left. The size correction (after Kumagai and Oba) uses a static permittivity of 9.2 to 9.7 by axis. Of two sites it is on the one that is lowest at a charge of −1, by 0.04 eV in PBEsol. Its other charges were started only there, and on another site its levels may differ.", "VASP then ran DD-RSH-CAM on two of the defect's structures and on the perfect cell, with the atoms held. Those are the states that were stable in r²SCAN or might become so, and the hybrid hasn't tested any other charge. The valence-band top is the perfect cell's highest level, moved by r²SCAN's step from its k-point to the true top, and the gap of 2.7 eV is DD-RSH-CAM's by our DFT code. DD-RSH-CAM's share of exact exchange falls from 100% at short range to 14% at long range, which is the inverse of the crystal's electronic permittivity, and is half way between at 0.4 Å. In our tests DD-RSH-CAM gives Cu₂O its measured gap, but makes those of CuCl, CuBr and CuI 0.5 to 0.8 eV too wide.", "As the Fermi level rises through the gap, the defect's charge goes from 0 to −1. (0/−1) is shallow: no deeper state of its hole was found, and a hydrogen-like model with a calculated band mass of 0.92 free-electron masses binds it by roughly 0.14 eV. No positive state was found to be stable in the gap.", "Counting from the valence-band top, the study from r²SCAN's energies, in HSE06's gap of 2.1 eV, has (0/−1) shallow, about 0.14 eV from the valence-band top by a hydrogen-like model.", "At a charge of −1, its 4 nearest S (at first 2.32 Å away) move by under 0.05 Å on average.", "In DD-RSH-CAM some of the charge is in a band at a charge of 0, so that state is left out.", "These further numbers aren't settled. A state at a charge of 0 isn't counted, since some of the charge is in a band. If it is counted, then by DD-RSH-CAM's own states, at 0 and −1, (0/−1) lies 0.34 eV above the valence-band top. The energy of so spread a hole depends on the cell. At its one k-point, the perfect crystal's highest filled level lies 0.11 eV below the valence-band top, and the hole gains up to 0.27 eV by exchange with itself."], "on_the_method": {"known_error": "This sort of defect wasn't checked systematically, but donors' levels deeper than 0.1 eV were 0.4 eV from measured ones on average, and anion vacancies' 0.2 eV."}}, "run_times": {"this_property": ["Our DFT code, r²SCAN DFPT permittivity and Born charges with their ground state (8 atoms, 128 k-points, further k-points of its own for the field's response): 34 s on 16 vCPUs (AMD EPYC).", "Our DFT code, RPA@r²SCAN dielectric matrix at one q-point with its ground state (8 atoms, 4 k-points, 659 empty bands, 150 eV screening cutoff): 13 s on 16 vCPUs (AMD EPYC).", "Our DFT code, DD-RSH-CAM single point (8 atoms, 5×5×5 k-mesh): 54 s on 16 vCPUs (AMD EPYC).", "Our DFT code, r²SCAN single point (8 atoms, 75 k-points): 6 s on 4 vCPUs (Intel Xeon 6975P-C).", "Our DFT code, HSE06 single point (8 atoms, 5×5×5 k-mesh): 42 s on 16 vCPUs (AMD EPYC).", "Our DFT code, r²SCAN single point with band energies (8 atoms, 128 k-points, bands at 4 k-points): 8 s on 4 vCPUs (AMD EPYC).", "Our DFT code, r²SCAN DFPT Γ-point phonons, permittivity and Born charges with their ground state (8 atoms, 128 k-points, further k-points of its own for the field's response): 32 s on 16 vCPUs (AMD EPYC 9R45).", "pydefect, finite-size charge corrections, 7 runs: 2 to 3 s each on 4 vCPUs, summing to 20 s.", "Its runs, timed or not, include those on the perfect crystal, and the semilocal search for the defect's structures."]}}